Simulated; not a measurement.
{"formula": "Sr2Zn4GaSn3", "space_group": "P-4m2", "property": "orbital make-up of the electronic states", "method": {"name": "r²SCAN, with Löwdin's projections of the states", "program": "our DFT code", "known_error": "In our tests on 61 crystals, our DFT code and VASP agreed within 0.05 eV on a centre and 1 point on a share nine times in ten, but another choice of orbitals often changes a share by 10 to 60% of itself, and typically moves a centre by 0.1 eV, or by 0.3 for an early metal's d and 0.7 for a metal's p."}, "notes": ["Our DFT code projects the states on free atoms' orbitals, made orthogonal by Löwdin's method, and our own script averages over energy, so counts and shares are approximate.", "A shell's centre is the mean energy of the middle 80% of its filled states, over all its element's atoms, and its marks are the means around their 10% and 90% points. Its count includes its share of the bonds, so a formally empty shell has one too.", "In our tests against measurement (in arXiv:1505.05245 and arXiv:2007.11150), r²SCAN put the d states of Zn and Cd 1.6 to 3.2 eV too high.", "Energies are from the Fermi level, and states are counted down to −17 eV. A shell may have gaps between its marks, so its centre is a mean and needn't be a level. Weight in a distant band can pull a mark far out, and the centre too.", "Densities of states are of both spins, and are converged to about 5%, except beside narrow peaks and in dips. Those at the Fermi level are averaged over about 0.1 eV, so beside a steep edge they take in its tail.", "The rest of the states lies in shells that aren't named, such as most elements' outer s, or in no orbital, as between the atoms. Most metals' empty p shells aren't projected on, so their neighbours' counts and shares take in part of that weight.", "The empty d shell of Sr is projected on for the shares, and not for the counts.", "The d shell of Sr is wide enough to take in part of the neighbours' states, so its weight at the Fermi level can be too high.", "These states are calculated without spin–orbit coupling, which would split Sn 5p."], "values": {"filled_shells": {"Zn 3d": {"electrons_per_atom": 10.0, "centre_eV": -7.71, "lower_mark_eV": -8.0, "upper_mark_eV": -7.4}, "Ga 4s": {"electrons_per_atom": 1.6, "centre_eV": -5.78, "lower_mark_eV": -9.2, "upper_mark_eV": -1.6}, "Ga 4p": {"electrons_per_atom": 2.8, "centre_eV": -2.8, "lower_mark_eV": -7.8, "upper_mark_eV": -0.5}, "Sn 5s": {"electrons_per_atom": 1.7, "centre_eV": -7.67, "lower_mark_eV": -9.6, "upper_mark_eV": -3.3}, "Sn 5p": {"electrons_per_atom": 3.9, "centre_eV": -2.68, "lower_mark_eV": -6.1, "upper_mark_eV": -0.7}}, "states_at_the_fermi_level_per_eV_per_atom": 0.24, "mean_states_per_eV_per_atom_in_ranges_from_the_fermi_level": {"−1.5 to 0 eV": 0.37, "−0.3 to 0 eV": 0.24, "0 to 0.3 eV": 0.26, "0 to 1.5 eV": 0.25}, "shares_at_the_fermi_level_percent": {"Sn 5p": 41, "Sr 4d": 19, "Ga 4p": 15, "Ga 4s": 4, "Sn 5s": 3, "Zn 3d": 2, "the rest": 16}, "states_at_the_fermi_level_per_eV_per_atom_of_its_element": {"Sr 4d": 0.23, "Zn 3d": 0.01, "Ga 4s": 0.11, "Ga 4p": 0.37, "Sn 5s": 0.027, "Sn 5p": 0.33}}, "structure": {"cell": {"a": 4.515, "c": 11.374}, "sites": [["Sr", "2g", 0, 0.5, 0.2515], ["Zn", "1a", 0, 0, 0], ["Zn", "1b", 0.5, 0.5, 0], ["Zn", "2g", 0, 0.5, 0.632], ["Ga", "1c", 0.5, 0.5, 0.5], ["Sn", "1d", 0, 0, 0.5], ["Sn", "2g", 0, 0.5, 0.8643]], "relaxed_in": "r²SCAN", "starting_structure": "a calculated one from the Alexandria database"}, "ground_state": {"method": "r²SCAN", "program": "our DFT code", "energy_above_hull_meV_per_atom": 8, "magnetic_order": "none"}, "notes_on_the_results": {"notes": ["Within 1.5 eV of the Fermi level the density of states, per eV and atom and averaged over about 0.1 eV, is highest (0.56) at +1.40 eV. Within 1.5 eV of the Fermi level it is lowest (0.081) at +0.50 eV."]}, "run_times": {"this_property": ["Our DFT code, r²SCAN single point with density of states, 2 runs (10 atoms, 192 k-points, 1,350-point k-mesh for the density of states): 31 to 36 s each on 16 vCPUs (AMD EPYC).", "Of these, the runs added for the analysis of the shells (methods run: r²SCAN) used 9.6 vCPU-minutes.", "Of these, the runs added for the analysis of the Fermi level (methods run: r²SCAN) used 8.3 vCPU-minutes.", "A calculation may also rest on runs that weren't added for it."]}}